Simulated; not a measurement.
{"material": "Al0.75Sc0.25N with Si on 8.33% of the cation sites and C on 8.33% of the anion sites, stress-free", "series": ["Wurtzites with 4 Si on cation sites and 4 C on anion sites, in a cell of 48 formula units, stress-free: the host changes", "Al0.75Sc0.25N with n Si on cation sites and n C on anion sites, in a cell of 48 formula units, stress-free: the number n changes", "Al0.75Sc0.25N with 4 X on cation sites and 4 C on anion sites, in a cell of 48 formula units, stress-free: the element X changes"], "method": "Plane-wave PAW DFT in our DFT code, with static nuclei, in a neutral periodic cell of 48 formula units, Al32Sc12Si4C4N44. Structures were searched with the learned potential PET-MAD, which also proposed the steps, and relaxed on r²SCAN+rVV10's forces at the k-point (¼, ¼, ¼). Values in r²SCAN, PBEsol and LDA are each relaxed again in that functional, on its own lattice, and HSE06's are single points on the r²SCAN+rVV10 structures. Energies, gaps and charges are taken on four k-points that include Γ, after a search for lower electronic states, which also tries spin in the main method, and in the others if the gap is narrow. A gap is between the last filled and the first empty level there, a defect's included. The smooth cutoff is centred at 570 eV, or 510 eV in HSE06. The cell's size and c/a are free, and it keeps its hexagonal or cubic shape. The cations are in one fixed quasi-random arrangement. VASP 6.6.1 repeated the r²SCAN+rVV10 points at (¼, ¼, ¼) and 600 eV. Coordinations are Hoppe's effective ones, with their weighted bond lengths. PET-MAD tried each compensating vacancy or guest anion on each site in turn, separately in each stress-free phase. The layered structure is the wurtzite's own cell, relaxed with each column's mean buckling held at zero, so it needn't be a minimum. Rock salt and zinc blende have a quasi-random arrangement of their own. Two cells' levels are lined up by the mean electrostatic potential at their N atoms. There is no vibrational, surface or interface energy.", "known_errors": ["The checks against measurements give mean differences, for r²SCAN+rVV10 unless another method is named. Our marks were set beforehand. A value's is in brackets, and changes between compositions or stresses have to be within 50% of their size, with 80% going the right way.", "The lattice constant a, against AlScN and GaScN films: 0.8% off on 13 values (mark 1%); the changes are 31% off; 9 of 9 go the right way. This met our marks.", "The ratio c/a, against AlScN, AlBN, GaScN and ZnMgO films: 0.9% off on 20 values (mark 1.5%); the changes are 33% off; 12 of 12 go the right way. This met our marks.", "The HSE06 gap, against AlScN, AlBN, AlYN and ZnMgO films: 12% off on 13 values (mark 10%); the changes are 39% off; 7 of 8 go the right way. This missed our marks.", "The dopant's share past which rock salt is lower than wurtzite, against where it first appears in films: 33% off on 4 values (mark 25%). This missed our marks. It's 49% against 35 to 40% in AlScN, 37% against 58% in ZnMgO, and 19% against 30% in AlCrN.", "Other dopants weren't checked, nor the effects of vacancies or strain.", "VASP's r²SCAN+rVV10 differs by 1% on 7 energies (of 339 meV per formula unit on average).", "In undoped crystals, on 33 energies (of 350 meV per formula unit on average), the differences from the RPA are 3% for r²SCAN+rVV10, 5% for r²SCAN, 9% for PBEsol, 6% for LDA and 4% for HSE06.", "A doped cell's stress-free phases are searched twice, the second time harder. So a lower form may remain.", "Another quasi-random arrangement of the dopants changed 36 energies between phases by 5% on average, and 27 meV per formula unit at most."], "energy_over_the_wurtzite_phase_meV_per_formula_unit": {"layered hexagonal (held flat)": {"r²SCAN+rVV10": 168.1, "r²SCAN": 177.8, "PBEsol": 126.7, "LDA": 120.5, "HSE06": 166.2, "r²SCAN+rVV10 in VASP": 166.7, "methods_agree_on_the_sign": "yes"}, "rock salt": {"r²SCAN+rVV10": 259.7, "r²SCAN": 302.0, "PBEsol": 167.6, "LDA": 150.1, "HSE06": 261.6, "r²SCAN+rVV10 in VASP": 256.1, "methods_agree_on_the_sign": "yes"}, "zinc blende": {"r²SCAN+rVV10": 102.8, "r²SCAN": 101.8, "PBEsol": 96.6, "LDA": 100.0, "HSE06": 107.2, "r²SCAN+rVV10 in VASP": 101.5, "methods_agree_on_the_sign": "yes"}}, "lowest_of_these": {"r²SCAN+rVV10": "wurtzite", "r²SCAN": "wurtzite", "PBEsol": "wurtzite", "LDA": "wurtzite", "HSE06": "wurtzite", "r²SCAN+rVV10 in VASP": "wurtzite"}, "changes": {"from": "AlN with Sc on 25% of the cation sites, stress-free", "the layered hexagonal (held flat) phase's energy over the wurtzite phase's, in meV per formula unit": {"r²SCAN+rVV10": 56.5, "r²SCAN": 55.5, "PBEsol": 51.9, "LDA": 54.1, "HSE06": 56.5, "methods_agree_on_the_sign": "yes"}, "the rock salt phase's energy over the wurtzite phase's, in meV per formula unit": {"r²SCAN+rVV10": 102.0, "r²SCAN": 99.6, "PBEsol": 93.1, "LDA": 96.7, "HSE06": 101.3, "methods_agree_on_the_sign": "yes"}, "the zinc blende phase's energy over the wurtzite phase's, in meV per formula unit": {"r²SCAN+rVV10": 3.0, "r²SCAN": 2.9, "PBEsol": 3.2, "LDA": 3.5, "HSE06": 3.5, "methods_agree_on_the_sign": "yes"}, "the wurtzite phase's gap, in eV": {"r²SCAN+rVV10": -1.11, "r²SCAN": -1.12, "PBEsol": -1.0, "LDA": -1.01, "HSE06": -1.2, "methods_agree_on_the_sign": "yes"}, "the wurtzite phase's last filled and first empty levels, in eV": {"HSE06": [1.04, -0.15]}}, "phases": {"wurtzite": {"search": "PET-MAD relaxed 251 starts, of which 251 kept this phase, and r²SCAN+rVV10 refined 18.", "r²SCAN+rVV10": {"a_A": 3.224, "c_A": 4.978, "c_over_a": 1.544, "mean_u": 0.3929, "least_and_most_buckling_of_a_column_A": [0.34, 0.67], "volume_per_cation_site_A3": 22.4, "by_element": {"Al": {"coordination": 4.0, "bond_A": 1.909, "bader_charge_e": 2.49}, "Si": {"coordination": 4.0, "bond_A": 1.819, "bader_charge_e": 3.03}, "Sc": {"coordination": 4.0, "bond_A": 2.079, "bader_charge_e": 1.89}, "N": {"coordination": 3.7, "bond_A": 1.924, "bader_charge_e": -2.33}, "C": {"coordination": 3.9, "bond_A": 1.926, "bader_charge_e": -2.99}}}, "r²SCAN": {"a_A": 3.227, "c_A": 4.991}, "PBEsol": {"a_A": 3.23, "c_A": 4.968}, "LDA": {"a_A": 3.207, "c_A": 4.919}, "gap_eV": {"r²SCAN+rVV10": 2.82, "r²SCAN": 2.85, "PBEsol": 2.43, "LDA": 2.39, "HSE06": 3.61}, "lowest_sites_found": [{"what": "C", "bonded_sites": ["Al", "Al", "Al", "Si"], "nearest_dopant_A": 1.9}, {"what": "C", "bonded_sites": ["Al", "Al", "Si", "Si"], "nearest_dopant_A": 2.0}, {"what": "C", "bonded_sites": ["Al", "Al", "Si", "Si"], "nearest_dopant_A": 1.9}, {"what": "C", "bonded_sites": ["Al", "Al", "Al", "Si"], "nearest_dopant_A": 2.0}]}, "layered hexagonal (held flat)": {"r²SCAN+rVV10": {"a_A": 3.379, "c_A": 4.299, "c_over_a": 1.272, "mean_u": 0.5, "least_and_most_buckling_of_a_column_A": [0.0, 0.0], "volume_per_cation_site_A3": 21.25, "by_element": {"Al": {"coordination": 4.5, "bond_A": 1.967, "bader_charge_e": 2.51}, "Si": {"coordination": 3.9, "bond_A": 1.849, "bader_charge_e": 3.03}, "Sc": {"coordination": 4.8, "bond_A": 2.108, "bader_charge_e": 1.88}, "N": {"coordination": 4.3, "bond_A": 1.983, "bader_charge_e": -2.34}, "C": {"coordination": 4.6, "bond_A": 1.964, "bader_charge_e": -3.01}}}, "r²SCAN": {"a_A": 3.382, "c_A": 4.308}, "PBEsol": {"a_A": 3.388, "c_A": 4.284}, "LDA": {"a_A": 3.362, "c_A": 4.242}, "gap_eV": {"r²SCAN+rVV10": 1.73, "r²SCAN": 1.75, "PBEsol": 1.38, "LDA": 1.32, "HSE06": 2.54}, "last_filled_and_first_empty_levels'_shifts_from_the_wurtzite_phase_eV": {"HSE06": [0.84, -0.23]}}, "rock salt": {"search": "PET-MAD relaxed 251 starts, of which 251 kept this phase, and r²SCAN+rVV10 refined 18.", "r²SCAN+rVV10": {"a_A": 4.185, "volume_per_cation_site_A3": 18.33, "by_element": {"Al": {"coordination": 5.8, "bond_A": 2.055, "bader_charge_e": 2.52}, "Sc": {"coordination": 5.8, "bond_A": 2.167, "bader_charge_e": 1.89}, "Si": {"coordination": 4.5, "bond_A": 1.891, "bader_charge_e": 2.98}, "N": {"coordination": 5.5, "bond_A": 2.062, "bader_charge_e": -2.35}, "C": {"coordination": 5.3, "bond_A": 2.034, "bader_charge_e": -2.93}}}, "r²SCAN": {"a_A": 4.193}, "PBEsol": {"a_A": 4.182}, "LDA": {"a_A": 4.147}, "gap_eV": {"r²SCAN+rVV10": 1.92, "r²SCAN": 1.96, "PBEsol": 1.42, "LDA": 1.35, "HSE06": 2.7}, "last_filled_and_first_empty_levels'_shifts_from_the_wurtzite_phase_eV": {"HSE06": [0.41, -0.51]}, "lowest_sites_found": [{"what": "C", "bonded_sites": ["Al", "Al", "Al", "Sc", "Sc", "Si"], "nearest_dopant_A": 2.1}, {"what": "C", "bonded_sites": ["Al", "Al", "Al", "Sc", "Si", "Si"], "nearest_dopant_A": 2.1}, {"what": "C", "bonded_sites": ["Al", "Al", "Al", "Sc", "Si", "Si"], "nearest_dopant_A": 2.1}, {"what": "C", "bonded_sites": ["Al", "Al", "Al", "Al", "Sc", "Si"], "nearest_dopant_A": 2.1}]}, "zinc blende": {"search": "PET-MAD relaxed 251 starts, of which 251 kept this phase, and r²SCAN+rVV10 refined 16.", "r²SCAN+rVV10": {"a_A": 4.489, "volume_per_cation_site_A3": 22.61, "by_element": {"Al": {"coordination": 4.0, "bond_A": 1.915, "bader_charge_e": 2.48}, "Sc": {"coordination": 4.0, "bond_A": 2.069, "bader_charge_e": 1.87}, "Si": {"coordination": 4.0, "bond_A": 1.817, "bader_charge_e": 3.03}, "N": {"coordination": 3.8, "bond_A": 1.928, "bader_charge_e": -2.31}, "C": {"coordination": 3.8, "bond_A": 1.917, "bader_charge_e": -2.98}}}, "r²SCAN": {"a_A": 4.495}, "PBEsol": {"a_A": 4.493}, "LDA": {"a_A": 4.457}, "gap_eV": {"r²SCAN+rVV10": 2.39, "r²SCAN": 2.42, "PBEsol": 1.97, "LDA": 1.96, "HSE06": 3.01}, "last_filled_and_first_empty_levels'_shifts_from_the_wurtzite_phase_eV": {"HSE06": [-0.04, -0.65]}, "lowest_sites_found": [{"what": "C", "bonded_sites": ["Al", "Al", "Al", "Si"], "nearest_dopant_A": 1.9}, {"what": "C", "bonded_sites": ["Al", "Al", "Al", "Si"], "nearest_dopant_A": 1.9}, {"what": "C", "bonded_sites": ["Al", "Al", "Al", "Si"], "nearest_dopant_A": 1.9}, {"what": "C", "bonded_sites": ["Al", "Al", "Si", "Si"], "nearest_dopant_A": 1.9}]}}, "r²SCAN+rVV10_structure_of_the_wurtzite_phase": {"cell_A": [[9.672, 0.0, 0.0], [0.0, 11.168, 0.0], [0.0, 0.0, 9.955]], "fractional_positions": {"Al": "0.9987 0.0039 0.0010; 0.1603 0.2506 0.0029; 0.9986 0.1630 0.2538; 0.1628 0.4151 0.2422; 0.9931 0.0027 0.5050; 0.1527 0.2561 0.5004; 0.9940 0.1727 0.7539; 0.0003 0.5051 0.9937; 0.1555 0.9203 0.2601; 0.9930 0.4959 0.4982; 0.1564 0.7537 0.5056; 0.9910 0.6651 0.7489; 0.1585 0.9206 0.7486; 0.3281 0.1731 0.2631; 0.5033 0.4067 0.2604; 0.5093 0.2479 0.5015; 0.3355 0.4976 0.0067; 0.4995 0.7489 0.9993; 0.5063 0.9206 0.2615; 0.5118 0.7484 0.5038; 0.5047 0.9104 0.7456; 0.8349 0.2443 0.0013; 0.6699 0.1590 0.2592; 0.6747 0.9975 0.5067; 0.8334 0.2530 0.5013; 0.6751 0.1648 0.7495; 0.8419 0.7491 0.0015; 0.8401 0.9195 0.2565; 0.6803 0.5014 0.4996; 0.8314 0.7505 0.4995; 0.6798 0.6683 0.7590; 0.8405 0.9148 0.7501", "Si": "0.1554 0.4154 0.7581; 0.0034 0.6732 0.2559; 0.8376 0.4188 0.7589; 0.6640 0.5012 0.0023", "Sc": "0.1574 0.7515 0.9935; 0.3316 0.9995 0.0065; 0.5039 0.2541 0.0010; 0.3326 0.9956 0.4858; 0.3275 0.1661 0.7374; 0.5069 0.4196 0.7376; 0.3308 0.6706 0.2470; 0.3248 0.4937 0.4838; 0.3299 0.6661 0.7416; 0.6720 0.9917 0.9933; 0.8382 0.4127 0.2296; 0.6688 0.6697 0.2274", "N": "0.0000 0.0025 0.1941; 0.1607 0.2474 0.1970; 0.9952 0.1652 0.4456; 0.1440 0.4109 0.4296; 0.9971 0.0090 0.6941; 0.1466 0.2639 0.6915; 0.9978 0.1658 0.9439; 0.0146 0.5257 0.1912; 0.1474 0.7578 0.2066; 0.9974 0.6652 0.4353; 0.1449 0.9128 0.4472; 0.1475 0.7574 0.6969; 0.9884 0.6629 0.9357; 0.1552 0.9269 0.9375; 0.3303 0.0025 0.2288; 0.5014 0.2419 0.2134; 0.3289 0.1850 0.4579; 0.5191 0.4124 0.4535; 0.3330 0.9834 0.6956; 0.5154 0.2421 0.6924; 0.3240 0.1723 0.9455; 0.5077 0.4338 0.9467; 0.3377 0.4846 0.2084; 0.4949 0.7687 0.1901; 0.3315 0.6816 0.4619; 0.5199 0.9102 0.4495; 0.3092 0.4843 0.6910; 0.5188 0.7466 0.6927; 0.3392 0.6611 0.9583; 0.4966 0.9049 0.9333; 0.6705 0.9962 0.2048; 0.8326 0.2312 0.1927; 0.6721 0.1621 0.4508; 0.8327 0.4138 0.4388; 0.6735 0.9982 0.7000; 0.8320 0.2608 0.6961; 0.6775 0.1666 0.9368; 0.6510 0.4883 0.1822; 0.8605 0.7558 0.1976; 0.6712 0.6635 0.4425; 0.8353 0.9159 0.4470; 0.6947 0.5040 0.6919; 0.8352 0.7534 0.6892; 0.8516 0.9082 0.9400", "C": "0.1680 0.4166 0.9435; 0.9972 0.4932 0.6967; 0.8225 0.4167 0.9507; 0.6707 0.6621 0.9626"}}, "run_times": ["one phase's search with PET-MAD, and its r²SCAN+rVV10 relaxations in our DFT code, 6 runs (96 atoms): 512 to 2,949 s each on 8 vCPUs (AMD EPYC, AMD EPYC 9755, Intel Xeon 6975P-C).", "one route's r²SCAN+rVV10 relaxations and elastic bands in our DFT code, with starts and steps from PET-MAD (96 atoms): 639 s on 8 vCPUs (AMD EPYC 9755).", "r²SCAN+rVV10 single points in our DFT code, with a search for lower electronic states and Bader charges (96 atoms): 722 s on 8 vCPUs (AMD EPYC 9755).", "the phases, bands and saddle relaxed again in r²SCAN, in our DFT code, with steps from PET-MAD (96 atoms): 567 s on 8 vCPUs (AMD EPYC 9755).", "r²SCAN single points in our DFT code, with a search for lower electronic states (96 atoms): 274 s on 8 vCPUs (AMD EPYC 9755).", "the phases, bands and saddle relaxed again in PBEsol, in our DFT code, with steps from PET-MAD (96 atoms): 441 s on 8 vCPUs (AMD EPYC 9755).", "PBEsol single points in our DFT code, with a search for lower electronic states (96 atoms): 93 s on 8 vCPUs (AMD EPYC 9755).", "the phases, bands and saddle relaxed again in LDA, in our DFT code, with steps from PET-MAD (96 atoms): 418 s on 8 vCPUs (AMD EPYC 9755).", "LDA single points in our DFT code, with a search for lower electronic states (96 atoms): 81 s on 8 vCPUs (AMD EPYC 9755).", "HSE06 single points in our DFT code, with a search for lower electronic states (96 atoms): 36 s on one H100."]}